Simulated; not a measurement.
{"formula": "MnCr2SnO6", "space_group": "R3", "property": "band gap", "method": {"name": "HSE06, without phonons or spin–orbit coupling, but for the values that name the coupling", "program": "dft", "known_error": "In our tests on 44 magnetic insulators of 3d metals, HSE06 missed the measured gap, mostly an edge of absorption, by 0.7 eV on average, and was usually too wide."}, "notes": ["The least direct gap is taken within one spin.", "HSE06's band edges were sought on its k-mesh, at points where the ground state's bands lie at or near their edges, and where its own levels pointed to a narrower gap. So a place that symmetry doesn't fix is usually taken from those bands, and is only rough.", "Excitations within a partly filled d shell can absorb light far below this gap.", "That is with the moments along c, and is only an estimate, since a magnet's band edges may be other states in the two methods.", "Coordinates of k are in the reciprocal axes of the conventional cell.", "The remaining notes are on the crystal's structure and ground state.", "r²SCAN+U can choose the wrong magnetic order, or give one to a crystal that really has none."], "structure": {"cell": {"a": 5.184, "c": 13.836}, "sites": [["Mn", "3a", 0, 0, 0], ["Cr", "3a", 0, 0, 0.2136], ["Cr", "3a", 0, 0, 0.7147], ["Sn", "3a", 0, 0, 0.5099], ["O", "9b", 0.0369, 0.3497, 0.7872], ["O", "9b", 0.0584, 0.7022, 0.2837]], "relaxed_in": "r²SCAN+U (U = 1.7 eV on Mn and 1 eV on Cr)", "starting_structure": "a calculated one from the Alexandria database"}, "values": {"band_gap_eV": 3.34, "gap_type": "indirect", "valence_top_at": "near k = (0, 0, 0.27)", "conduction_bottom_at": "Γ", "least_direct_gap_eV": 3.37, "least_direct_gap_at": "Γ", "band_gap_with_spin_orbit_eV": 3.33, "sizes_of_the_largest_moments_within_atomic_spheres_μB": {"Mn": 4.16, "Cr": 2.49}}, "ground_state": {"method": "r²SCAN+U", "program": "dft", "energy_above_hull_meV_per_atom": 81, "band_gap_eV": 2.17, "band_gap_with_spin_orbit_eV": 2.17, "magnetic_order": "ferrimagnetic"}, "notes_on_the_results": {"notes": ["At their nearest, the two edges' k-points lie 0.12 Å⁻¹ apart.", "Both edges belong to the minority spin.", "The gap with spin–orbit coupling is HSE06's, less the 0.01 eV that the coupling takes from the gap in r²SCAN+U on this structure."]}, "run_times": {"this_property": ["HSE06 single point with band energies (10 atoms, 4×4×4 k-mesh, bands at 2 k-points, spin-polarised): 32 s on 16 vCPUs (AMD EPYC)."]}}